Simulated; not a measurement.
{"property": "capture of carriers at a defect's level", "host": "β-Ga₂O₃", "formula": "Ga2O3", "space_group": "C2/m", "defect": "C on a site of O next to Sn on a site of Ga", "symbol": "C_O–Sn_Ga", "level": "(+2/+1)", "lies_on": "site 1 of O's 3 kinds (3 Ga at a mean 1.91 Å in the crystal) and site 2 of Ga's 2 kinds (6 O at a mean 2.00 Å in the crystal)", "method": "Every value is calculated by DFT, and not measured, in our plane-wave PAW DFT code. Each is under its method's name: the screened hybrid HSE06; DD-r²SCAN, which is r²SCAN with a share of 1/ε∞ = 0.265 of unscreened exact exchange; the middle-range hybrid HISS; or plain r²SCAN, whose gap is too narrow. The cell has 170 sites, on r²SCAN's lattice, with one mean-value k-point and smooth cutoffs centred on 510 eV (HSE06 and HISS) and 540 eV (DD-r²SCAN and r²SCAN). Each charge's start came from a search of many sites, shapes and spins in r²SCAN and HSE06, on an earlier build. HSE06 relaxed those starts. To find two states that a downhill path joins, one charge's structure is then given the other charge and relaxed. Each method relaxed both states at those spins, and followed each along the line through the minima, with closed shells kept unpolarised. Lower electronic states were searched for at both minima's structures, and not at the other points. The points take a looser SCF tolerance than the default, which moved a test's energy by under 0.2 meV. Where the carrier leaves its orbital on the defect, the difference of the two curves is extended as a straight line. Levels have Kumagai and Oba's correction (Phys. Rev. B 89, 195205), and count from that method's own band edges. The ions beyond the cell are added, as a second vibration that a point charge displaces, to the relaxation energies, Huang–Rhys factors, light, barriers and cross-sections. Cross-sections follow Alkauskas, Yan and Van de Walle (Phys. Rev. B 90, 075202), on each method's anharmonic curves. All take HSE06's electron–phonon coupling with the bands within 26 meV of the edge, uncorrected for the cell's charge, and a point charge's Sommerfeld factor at HSE06's harmonic mean mass. That analysis is by our own code. There is no spin–orbit coupling, dispersion term, vibrational entropy or narrowing of the gap by vibrations.", "lab_check": {"result": "This kind missed most of the marks that were set before it was compared with measurements. Only its levels passed. The figures are HSE06's, mostly for Si, Ge and GaN, and no gate oxide or silicon nitride was checked.", "levels": "Passed in HSE06 and DD-r²SCAN, and missed in the other two. 55 of 57 were found, and missed by 0.13 eV on average (10% of the gap), and by up to 0.67. DD-r²SCAN's missed by 0.13, HISS's by 0.18 and r²SCAN's by 0.28. Differences within a host missed by 0.14 eV, which is 90% of their mean size, though those over 0.2 eV had the right sign in 93% of pairs. The only three in oxides (Ga₂O₃ and ZnO) were all about 0.4 eV too shallow (34 to 71% of their depth). HSE06's gaps of GaN and AlN are 8% too narrow, and the other hybrids' 5 to 16% too wide. Oxides' gaps may be further off.", "relaxation_energies": "Missed. 20 were too large by 0.17 eV on average (53% of the measured mean), as an offset and not a factor, and the other hybrids' were larger still. In GaN about 0.07 eV of that comes from how the measured ones are defined. Changes within a host were good to 28%, and those over 0.1 eV had the right sign in 96% of pairs. Ten phonon energies were 37% too low, largely as they leave out the ions beyond the cell.", "light": "Missed. All 16 energies were too low, by 0.45 eV on average (17%; DD-r²SCAN's missed by 12% and HISS's by 11%) and by up to 1.3 in ZnO, though changes over 0.2 eV within a host all had the right sign. Ten widths in GaN were within 11% on average, but their order was unreliable.", "cross_sections": "Missed badly. 30 of 44 got a value. The 16 that release under three times their relaxation energy were off by a median factor of 10, and by up to 10⁵. The other 14 were off by a median factor of about 6,000, and by up to 10¹⁰ or more, nearly all too low, as were all 7 at attractive centres.", "barriers": "Missed. The cross-sections' own had a value for only 11, which missed by 0.02 eV on average, or as much as their size. Of the 16 classical barriers on the curves, 8 were under 0.1 eV, and the rest were 0.12 to 2.3 eV. So a high barrier or a small cross-section here doesn't show that the real capture is slow."}, "known_error": "A random sample, of 69 levels of 25 defects, was repeated in HSE06 in a cell about twice as large, at one k-point. In gaps over 2 eV the levels moved by 0.3% of the gap on average, the relaxation energies by 1.5% of their mean and the barriers by 5% of theirs. In narrower gaps those were 1.3%, 7% and 27%, the last mostly in a few cases. Cross-sections typically moved under twofold, but at worst by over 10⁵ (in Ge). By the later, fuller set of those repeats, about one in nine distances between the minima, and one in seven Huang–Rhys factors, moved by 10% or more. Searching 26 crossings in all coordinates changed their barriers by about 20% of their mean, and lowered 5 by over 0.1 eV. In a small cell, VASP's HSE06 repeated 172 sums of the two relaxation energies to 0.3% of their mean in the wider gaps, and to 0.5% in the narrower. In one more it ended in another electronic state, and was 55% higher. A barrier that rests on an extended curve is rough. Searching 61 defects again, with three times the random moves, found a lower state at 7 of their 183 stable charges (4%).", "definitions": "Q is the mass-weighted distance along the straight line from the higher charge's minimum (x = 0) to the lower's (x = 1). A charge's relaxation energy is its energy at the other's structure above its own minimum. Its phonon energy is from the cell's curvature along Q about that minimum, and its Huang–Rhys factor counts the phonons in its relaxation. A barrier on the curves is the least classical energy at which the two states meet, with the carrier at its band's edge. Tunnelling or a crossing off the line can make a real activation energy far lower, and a repulsive centre's field adds to it. Marcus's is (released − λ)²/4λ, for the mean relaxation energy λ, where the two are within twofold. A capture is inverted if it releases more than the final charge's relaxation energy. Light's energies are vertical ones, between the level and that band's edge. They're given where they lie in the gap and both charges keep the carrier on the defect, and don't show that it glows. A width is at half height, for a Gaussian. It takes one vibration along the line for all those in the cell, and so is narrower than they would give wherever soft and stiff ones both take part. A cross-section is for direct capture by many phonons alone, into one final structure, and is the coefficient over √(3kT/m), with the density-of-states mass. It leaves out capture through excited or hydrogen-like states, other vibrations, Auger capture and light, so a real one can be far larger. The carrier is taken to be in its band, though many oxides trap holes by themselves. A host's atom between the sites, with an empty site beside it, has sometimes just swung aside by about 1 Å, with its bonds whole. A small v is a vacancy.", "notes_with_values_in_HSE06_unless_they_name_another_method": ["In this host HSE06 traps a hole with no defect, about 0.24 eV from its band's edge. So a defect binds one only by as much as its level is deeper than that.", "Some of these results are doubtful; see the notes after them."], "band_gap_eV": {"HSE06": 4.21, "DD-r²SCAN": 5.54, "HISS": 5.39, "r²SCAN": 3.02}, "level_above_valence_band_eV": {"HSE06": 2.68, "DD-r²SCAN": 3.53, "HISS": 3.42, "r²SCAN": 1.84}, "distance_between_the_minima_u½Å": {"HSE06": 4.99, "DD-r²SCAN": 5.26, "HISS": 5.56, "r²SCAN": 4.8}, "longest_move_of_an_atom_Å": {"HSE06": 0.45, "DD-r²SCAN": 0.47, "HISS": 0.51, "r²SCAN": 0.43}, "part_of_each_relaxation_energy_from_ions_beyond_the_cell_eV": 0.3, "states": [{"charge": 2, "net_spin_μB": 1, "structure_in_HSE06": "One C lies 0.85 Å from a 3-fold site of O, with 1 O at 1.39 Å, 1 Ga at 1.93 Å and 1 Sn at 2.13 Å. One Sn lies on a 6-fold site of Ga, with 5 O at 2.03 to 2.14 Å and 1 C at 2.13 Å. Those two atoms are 2.13 Å apart. Of the host's other atoms, these have drawn apart: Ga–O from 1.94 to 3.08 Å.", "relaxation_energy_eV": {"HSE06": 1.59, "DD-r²SCAN": 1.76, "HISS": 1.83, "r²SCAN": 1.47}, "phonon_energy_meV": {"HSE06": 23, "DD-r²SCAN": 23, "HISS": 23, "r²SCAN": 23}, "Huang_Rhys_factor": {"HSE06": 61.0, "DD-r²SCAN": 66.0, "HISS": 69.0, "r²SCAN": 56.0}}, {"charge": 1, "net_spin_μB": 0, "structure_in_HSE06": "One O lies between the sites, with 1 C at 1.52 Å and 2 Ga at 1.89 to 2.14 Å. One C lies 0.50 Å from a 3-fold site of O, with 1 O at 1.52 Å, 2 Ga at 1.92 to 2.10 Å and 1 Sn at 2.10 Å. One Sn lies on a 6-fold site of Ga, with 5 O at 2.04 to 2.15 Å and 1 C at 2.10 Å. A 3-fold site of O is empty, 1.20 Å from the O, 2.61 Å from the C and 3.65 Å from the Sn.", "relaxation_energy_eV": {"HSE06": 1.71, "DD-r²SCAN": 1.82, "HISS": 1.91, "r²SCAN": 1.58}, "phonon_energy_meV": {"HSE06": 32, "DD-r²SCAN": 32, "HISS": 32, "r²SCAN": 31}, "Huang_Rhys_factor": {"HSE06": 49.0, "DD-r²SCAN": 51.0, "HISS": 54.0, "r²SCAN": 45.0}}], "electron_capture": {"reaction": "C_O–Sn_Ga(+2) + e⁻ → C_O–Sn_Ga(+1)", "centre": "attractive", "energy_released_eV": {"HSE06": 1.53, "DD-r²SCAN": 2.01, "HISS": 1.97, "r²SCAN": 1.18}, "barrier_on_the_curves_eV": {"HSE06": 0.01, "DD-r²SCAN": 0.01, "HISS": 0.0, "r²SCAN": 0.04}, "Marcus's_barrier_eV": {"HSE06": 0.0, "DD-r²SCAN": 0.01, "HISS": 0.0, "r²SCAN": 0.02}, "emitted_light_eV": {"DD-r²SCAN": 0.19, "HISS": 0.06}, "absorbed_light_that_frees_the_carrier_eV": {"HSE06": 3.12, "DD-r²SCAN": 3.77, "HISS": 3.8, "r²SCAN": 2.65}, "direct_multiphonon_cross_section_at_300_K_cm²": {"HSE06": 5.7e-14, "DD-r²SCAN": 6.8e-14, "HISS": 9.6e-14, "r²SCAN": 1.8e-14}, "its_range_among_the_hybrids_in_decades": 0.2, "in_HSE06": {"coupling_eV_per_u½Å": 0.013, "coupling_taken_at": "C_O–Sn_Ga(+1)", "Sommerfeld_factor_at_300_K": 15.0, "coefficient_at_300_K_cm³_per_s": 1.3e-06, "cross_section_cm²": {"150 K": 1.3e-13, "450 K": 3.4e-14}, "its_activation_energy_near_300_K_eV": -0.03}}, "hole_capture": {"reaction": "C_O–Sn_Ga(+1) + h⁺ → C_O–Sn_Ga(+2)", "centre": "repulsive", "energy_released_eV": {"HSE06": 2.68, "DD-r²SCAN": 3.53, "HISS": 3.42, "r²SCAN": 1.84}, "barrier_on_the_curves_eV": {"r²SCAN": 0.04}, "Marcus's_barrier_eV": {"HSE06": 0.16, "DD-r²SCAN": 0.43, "HISS": 0.32, "r²SCAN": 0.02}, "emitted_light_eV": {"HSE06": 1.09, "DD-r²SCAN": 1.77, "HISS": 1.59, "r²SCAN": 0.37}, "its_width_at_0_K_eV": {"HSE06": 0.49, "DD-r²SCAN": 0.51, "HISS": 0.51}, "absorbed_light_that_frees_the_carrier_eV": {"DD-r²SCAN": 5.35, "HISS": 5.33}, "doubts_on_the_cross_section": "A point charge overstates the repulsion of so heavy or weakly screened a carrier.", "direct_multiphonon_cross_section_at_300_K_cm²": {"HSE06": 1.8e-23, "DD-r²SCAN": "under 1e-24", "HISS": "under 1e-24", "r²SCAN": 1.9e-20}, "in_HSE06": {"coupling_eV_per_u½Å": 0.0063, "coupling_taken_at": "C_O–Sn_Ga(+2)", "Sommerfeld_factor_at_300_K": 1.4e-05, "coefficient_at_300_K_cm³_per_s": 1.1e-16, "cross_section_cm²": {"150 K": "under 1e-24", "450 K": 2.9e-22}, "its_activation_energy_near_300_K_eV": 0.18}}, "agreement_between_methods": {"the_level_lies": {"in the gap's upper half": "HSE06, DD-r²SCAN, HISS and r²SCAN"}, "the_lower_barrier_on_the_curves_is": {"the electron's": "HSE06, DD-r²SCAN and HISS", "neither, within 0.05 eV or both too high": "r²SCAN"}, "the_electron's_capture_is": {"not inverted": "HSE06 and r²SCAN", "inverted": "DD-r²SCAN and HISS"}, "the_hole's_capture_is": {"inverted": "HSE06, DD-r²SCAN, HISS and r²SCAN"}, "range_of_λ_among_the_hybrids_as_percent_of_its_mean": 12}, "atoms_in_HSE06": {"orbital_that_takes_the_carrier": "By Löwdin's projections at x = 0.5 and one k-point, which can make like atoms differ, it has 50% on C1 (mostly p), 13% on O1 (mostly p) and 10% on Ga2 (mostly p), and 1% on the half of the atoms that is furthest from the defect.", "bonds_and_near_distances_that_change_most_Å_from_+2_to_+1": ["Ga2–C1 2.891 → 2.100", "O9–Ga2 1.924 → 2.240", "Ga2–O6 2.052 → 2.267", "O1–C1 1.388 → 1.518", "Ga3–O7 2.147 → 2.032", "O8–Ga2 1.918 → 2.025"], "columns": "atom | place at x = 0, in Å from the defect's middle | move to x = 1, in Å | moments at x = 0 and 1, in μB | Bader charges likewise", "nearest_atoms": ["C1 | 0.46 0.56 -0.78 | -0.17 0.29 0.19 | 0.54 0.00 | -0.32 -0.76", "Sn1 | -0.46 -0.56 0.78 | -0.04 0.01 -0.01 | 0.05 0.00 | 2.39 2.36", "O1 | 1.72 0.07 -1.11 | -0.07 0.23 0.12 | 0.16 0.00 | -1.25 -1.20", "Ga1 | -0.61 0.99 -2.33 | -0.05 -0.02 0.07 | 0.05 0.00 | 1.81 1.78", "O2 | -2.45 -0.52 0.39 | -0.05 -0.02 0.02 | 0.00 0.00 | -1.34 -1.34", "O3 | -0.14 -2.21 -0.41 | 0.01 0.01 0.00 | 0.02 0.00 | -1.33 -1.34", "O4 | -0.66 -2.04 2.22 | -0.01 -0.02 -0.01 | 0.00 0.00 | -1.34 -1.34", "O5 | 1.48 -0.54 1.66 | -0.02 -0.01 0.01 | 0.00 0.00 | -1.35 -1.35", "O6 | -0.66 1.05 2.18 | 0.03 -0.06 0.07 | 0.00 0.00 | -1.34 -1.34", "Ga2 | -0.50 2.68 0.93 | 0.23 -0.18 -0.35 | 0.04 0.00 | 1.99 1.86", "O7 | 1.38 2.50 1.45 | 0.10 0.06 0.06 | 0.03 0.00 | -1.34 -1.35", "O8 | -2.33 2.47 0.39 | 0.04 -0.02 -0.02 | 0.00 0.00 | -1.33 -1.33", "O9 | -0.66 4.09 2.23 | 0.04 -0.03 -0.08 | 0.00 0.00 | -1.35 -1.34", "Ga3 | 1.25 4.08 2.90 | -0.02 -0.03 -0.04 | 0.00 0.00 | 2.05 2.05"]}, "curves_in_HSE06": {"columns": "x | Q in u½Å | the cell's energy in eV above its own minimum, of C_O–Sn_Ga(+2) | of C_O–Sn_Ga(+1). Brackets mark a point that the curve leaves out, as one charge's electrons are changing their state there or before it, and a dash one that wasn't obtained.", "points": ["-1.10 | -5.50 | 2.632 | –", "-0.85 | -4.22 | 1.430 | (3.699)", "-0.59 | -2.92 | 0.631 | (2.853)", "-0.32 | -1.60 | 0.173 | (2.165)", "0.00 | 0.00 | 0.000 | 1.418", "0.25 | 1.25 | 0.088 | 0.903", "0.50 | 2.50 | 0.333 | 0.470", "0.75 | 3.74 | 0.722 | 0.142", "1.00 | 4.99 | 1.292 | 0.000", "1.26 | 6.30 | 2.233 | 0.256", "1.39 | 6.92 | 2.902 | 0.640", "1.53 | 7.66 | 4.016 | 1.459", "1.67 | 8.32 | 5.438 | 2.671"]}, "host_crystal": {"primitive_cell_Å": ["0.0000 3.0398 0.0000", "-1.3888 0.0000 5.6410", "6.1283 -1.5199 0.0022"], "supercell_matrix": [[-2, -2, -1], [-4, 1, 0], [1, -1, -2]], "nearest_image_Å": 12.6, "means_over_directions_in_r²SCAN": {"optical_permittivity": 3.78, "static_permittivity": 11.0, "mean_longitudinal_optical_phonon_meV": 80}, "masses_of_one_band_and_valley_in_HSE06": {"electron": {"density_of_states": 0.27, "harmonic_mean": 0.27}, "hole": {"density_of_states": 3.7, "harmonic_mean": 3.6}}}, "notes_on_the_results": {"notes_with_values_in_HSE06_unless_they_name_another_method": ["C_O–Sn_Ga(+2) is never the lowest charge (a negative U), by at least 0.57 eV: +5 and +1 are equal at 2.00 eV from the valence band's edge, though their lowest states and its own aren't all on one kind of site.", "This C_O–Sn_Ga(+1) lies 1.24 eV above the lowest that was found at that charge, which lies on site 2 of Ga's 2 kinds (6 O at a mean 2.00 Å in the crystal) and site 3 of O's 3 kinds (3 Ga at a mean 1.87 Å in the crystal). The level between the two charges' lowest states, which needs a change of site, is at 1.44 eV from the valence band's edge.", "In the search for starts this pair at +2 lay above its separated parts at every Fermi level, so there it isn't bound, and would last only while they can't move."]}, "run_times": ["HSE06 relaxation and search for lower electronic states in our DFT code, 4 runs (170 atoms): 22 to 34 s each on one H100.", "HSE06 in our DFT code: both charges' relaxations, the points of both curves, and the searches for lower electronic states (170 atoms): 205 s on one H100.", "HSE06 relaxation of the perfect supercell, and band edges in the primitive cell, in our DFT code (170 atoms): 19 s on one H200.", "HSE06 electron–phonon couplings with the band edges in our DFT code (170 atoms): 172 s on one H100.", "DD-r²SCAN in our DFT code: both charges' relaxations, the points of both curves, and the searches for lower electronic states (170 atoms): 281 s on one H100.", "DD-r²SCAN relaxation of the perfect supercell, and band edges in the primitive cell, in our DFT code (170 atoms): 17 s on one H200.", "HISS in our DFT code: both charges' relaxations, the points of both curves, and the searches for lower electronic states (170 atoms): 366 s on one H100.", "HISS relaxation of the perfect supercell, and band edges in the primitive cell, in our DFT code (170 atoms): 51 s on one H200.", "r²SCAN in our DFT code: both charges' relaxations, the points of both curves, and the searches for lower electronic states (170 atoms): 1,029 s on 32 vCPUs (AMD EPYC 9755).", "r²SCAN relaxation of the perfect supercell, and band edges in the primitive cell, in our DFT code (170 atoms): 20 s on 32 vCPUs (AMD EPYC)."]}